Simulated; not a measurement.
{"formula": "RbSnAs", "space_group": "P6_3mc", "property": "band gap", "method": {"name": "HSE06, without phonons or spin–orbit coupling, but for the values that name the coupling", "program": "dft", "known_error": "In our tests on 27 semiconductors to which it gave under 1 eV, HSE06 missed the measured gap by 0.2 eV on average."}, "notes": ["HSE06's band edges were sought on its k-mesh, at points where the ground state's bands lie at or near their edges, and where its own levels pointed to a narrower gap. So a place that symmetry doesn't fix is usually taken from those bands, and is only rough.", "The change that spin–orbit coupling makes to the gap is from HSE06 made self-consistent with it.", "In our tests on 16 gaps under 4 eV, HSE06 with the coupling was 0.2 eV narrower than measured on average, and it can be 1 eV narrower in an ionic crystal.", "Coordinates of k are in the reciprocal axes of the conventional cell."], "structure": {"cell": {"a": 4.156, "c": 13.24}, "sites": [["Rb", "2b", "1/3", "2/3", 0], ["Sn", "2a", 0, 0, 0.2203], ["As", "2b", "1/3", "2/3", 0.3186]], "relaxed_in": "r²SCAN+rVV10", "starting_structure": "a calculated one, made by putting other elements into a structure from the Materials Project or the Crystallography Open Database and relaxing it with the learned potential PET-OMat"}, "values": {"band_gap_eV": 0.76, "gap_type": "indirect, but nearly direct", "valence_top_at": "near k = (0.05, 0, 0)", "conduction_bottom_at": "Γ", "least_direct_gap_eV": 0.77, "least_direct_gap_at": "Γ", "band_gap_with_spin_orbit_eV": 0.71, "gap_type_with_spin_orbit": "indirect", "least_direct_gap_with_spin_orbit_eV": 0.74}, "ground_state": {"method": "r²SCAN+rVV10", "program": "dft", "energy_above_hull_meV_per_atom": 0, "band_gap_eV": 0.59, "band_gap_with_spin_orbit_eV": 0.54, "magnetic_order": "none"}, "notes_on_the_results": {"notes": ["At their nearest, the two edges' k-points lie 0.09 Å⁻¹ apart."]}, "run_times": {"this_property": ["HSE06 single point with band energies, 2 runs (6 atoms): 7 s (32 k-points, bands at 1 k-point) and 33 s (98 k-points, bands at 2 k-points) on 16 vCPUs.", "HSE06+SOC single point with band energies (6 atoms, 32 k-points, bands at 1 k-point): 3.1 min on 16 vCPUs (Intel Xeon).", "Together these used 61 vCPU-minutes."]}}